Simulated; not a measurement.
{"formula": "Ni2ZrAl", "space_group": "Fm-3m", "property": "relaxed structure and ground state", "method": {"name": "HSEsol", "program": "dft", "in_general": "The crystal is relaxed with density functional theory in a plane-wave PAW code, using HSEsol, a hybrid of PBEsol with a quarter of exact exchange at short range, with spin. DFT starts from a learned potential's guess (PET-MAD or PET-OMat) where that lies near the starting structure, and from the starting structure too where the guess goes far. A few collinear magnetic orders are tried wherever a moment survives, and the relaxation keeps the starting symmetry unless such an order lowers it. All this is at 0 K, for perfectly ordered crystals, without zero-point energy, spin–orbit coupling, a Hubbard U or long-range dispersion forces. Here r²SCAN relaxes each crystal first and searches its magnetic orders. HSEsol then relaxes it again on a coarser k-mesh, and its energy is corrected to the usual mesh by the change that r²SCAN shows between the two. In HSE06, where we tested it, that leaves an error of about 2 meV per atom in an insulator, and up to 20 in a metal. Where both functionals give a crystal no moments and a gap of over 0.15 eV, and r²SCAN shows that the coarser mesh displaces its structure, that is corrected in the same way.", "caveats": ["Elemental Ni's magnetic order and energy are in doubt, since its d orbitals have several states. In our tests in HSE06, a ferromagnet of lower symmetry lay 0.05 eV per atom below the cubic one that was compared.", "In a magnetic alloy or element, HSEsol has several states of the d orbitals, and one of lower symmetry may lie below this one. In our tests in HSE06 one did in four of eight such metals, by 0.04 to 0.21 eV per atom.", "HSEsol keeps HSE06's screening length, which HSE06's authors chose partly by its agreement with 13 solids' measured band gaps."]}, "notes": ["In a magnetic alloy or element, HSEsol has several states of the d orbitals, and one of lower symmetry may lie below this one. In our tests in HSE06 one did in four of eight such metals, by 0.04 to 0.21 eV per atom.", "HSEsol began from r²SCAN's result, and ran on a coarser k-mesh. Its energy is corrected to the usual mesh by the change that r²SCAN shows between the two, which in a metal leaves it uncertain by 5 to 20 meV per atom.", "Elemental Ni's magnetic order and energy are in doubt, since its d orbitals have several states. In our tests in HSE06, a ferromagnet of lower symmetry lay 0.05 eV per atom below the cubic one that was compared."], "structure": {"cell": {"a": 6.035}, "sites": [["Ni", "8c", 0.25, 0.25, 0.25], ["Zr", "4a", 0, 0, 0], ["Al", "4b", 0.5, 0.5, 0.5]], "relaxed_in": "HSEsol", "starting_structure": "a calculated one from the Materials Project", "before_relaxation": {"space_group": "Fm-3m", "cell": {"a": 6.08}, "sites": [["Ni", "8c", 0.25, 0.25, 0.25], ["Zr", "4a", 0, 0, 0], ["Al", "4b", 0.5, 0.5, 0.5]]}}, "values": {"volume_Å3_per_atom": 13.74, "density_g_per_cm3": 7.12, "formation_energy_eV_per_atom": -0.657, "band_gap_eV": 0.0, "magnetic_order": "ferromagnetic", "net_spin_moment_μB_per_formula_unit": 0.88, "largest_atomic_spin_moment_μB": 0.37}, "notes_on_the_results": {"notes": ["Relaxed Ni₂ZrAl: space group Fm-3m, 4 atoms in the primitive cell, 13.74 Å³ per atom, 7.12 g/cm³", "Neighbours: Ni has 4 Al at 2.61 Å, 4 Zr at 2.61 Å and 6 Ni at 3.02 Å. Zr has 8 Ni at 2.61 Å and 6 Al at 3.02 Å. Al has 8 Ni at 2.61 Å and 6 Zr at 3.02 Å.", "Formation energy: −0.657 eV per atom, from ferromagnetic fcc Ni (space group Fm-3m), ω-Zr (space group P6/mmm; HSEsol puts this form 12 meV per atom lower than hcp Zr) and fcc Al (space group Fm-3m).", "Magnetism: ferromagnetic, with a net moment of 0.88 μB per formula unit (μ₀M = 0.187 T). The moments within atomic spheres, whose radii are about 0.4 of each atom's shortest bond and so grow with it, are Ni 0.37, Zr 0.07, Al 0.03 μB. r²SCAN gives smaller moments or none. These came from a start with parallel high spins in HSEsol, which ended 8 meV per atom below its run from r²SCAN's state, before any atom moved. Opposed spins of that size weren't tried, so they may lie lower.", "r²SCAN had relaxed the crystal to 14.07 Å³ per atom.", "Band gap (HSEsol): none, so it is a metal."]}, "run_times": {"this_calculation": ["r²SCAN single point, 21 runs: from 3 s (4 atoms, 7×7×7 k-mesh) to 16 s (8 atoms, 256 k-points, spin-polarised, light settings) on 4 vCPUs (AMD EPYC), summing to 2.9 min.", "r²SCAN relaxation, 2 runs (4 atoms, 4 steps): 7 s (9×9×9 k-mesh) and 13 s (16×16×16 k-mesh) on 4 vCPUs (AMD EPYC).", "HSEsol single point, 3 runs (4 atoms, 7×7×7 k-mesh): from 27 s to 3.4 min (spin-polarised) on 16 vCPUs (AMD EPYC), summing to 5.8 min.", "HSEsol relaxation, 2 runs (4 atoms, 7×7×7 k-mesh, 4 steps): 56 s and 3.8 min (spin-polarised) on 16 vCPUs (AMD EPYC).", "Together these used 3.0 vCPU-hours."]}}